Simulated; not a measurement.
{"formula": "Cs2Cu2ThSe4", "space_group": "C2/m", "property": "refractive index and optical absorption", "method": {"name": "r²SCAN+rVV10 by independent particles, moved to HSE06's gap, without excitons, local fields, phonons or spin–orbit coupling", "program": "dft", "known_error": "In our tests on 54 crystals with direct gaps over 1.2 eV, it missed the refractive index measured below the gap by 3% on average, while Abbe numbers were about a quarter too high, and absorption near the edge was often only half the measured."}, "notes": ["The onsets share the error of HSE06's gap. In our tests on 80 compounds of Cu or Ag, HSE06 missed the measured gap by 0.35 eV on average, and was usually too narrow.", "The remaining notes are on the crystal's structure and ground state.", "r²SCAN+rVV10 puts Cu's and Ag's filled d levels too high, so such a compound's gap is typically 0.6 to 1.1 eV too narrow, and can close."], "caution": "Some of these results are doubtful; see the notes after them.", "values": {"refractive_index_at_long_wavelengths": 2.45, "electronic_permittivity": 6.02, "refractive_index_at_589_nm": 2.7, "refractive_index_at_589_nm_by_polarisation": {"nearly perpendicular to the ab plane": 2.52, "along b": 2.71, "at 3° from a": 2.85}, "birefringence_at_long_wavelengths": 0.228, "birefringence_at_589_nm": 0.325, "abbe_number": null, "onset_of_direct_absorption_at_1_per_μm_eV": 2.08, "onset_above_band_gap_eV": 0.47, "onset_of_direct_absorption_at_10_per_μm_eV": 3.23, "direct_absorption_at_589_nm_per_μm": 1.1, "efficiency_of_an_ideal_solar_cell_0.5_μm_thick_by_direct_absorption_percent": 15.9}, "structure": {"cell": {"a": 15.228, "b": 4.202, "c": 8.364, "beta": 108.24}, "sites": [["Cs", "4i", 0.1411, 0, 0.5622], ["Cu", "4i", 0.3236, 0, 0.0156], ["Th", "2a", 0, 0, 0], ["Se", "4i", 0.1985, 0, 0.1548], ["Se", "4i", 0.4779, 0, 0.2285]], "relaxed_in": "r²SCAN+rVV10", "starting_structure": "a calculated one from the Alexandria database"}, "ground_state": {"method": "r²SCAN+rVV10", "program": "dft", "energy_above_hull_meV_per_atom": 0, "magnetic_order": "none"}, "notes_on_the_results": {"notes": ["Every transition is moved up by 0.58 eV, which makes the least direct gap 1.61 eV, as in HSE06. That is also its band gap.", "The transition across r²SCAN+rVV10's least direct gap, at Γ, is weak: its Kane energy 2|p|²/m is 0.05 eV, as a mean over polarisations. The first transition at that point whose mean Kane energy is 1 eV or more lies 1.10 eV higher.", "Direct absorption that is under 1 per μm, but can still matter in a thick piece, begins at the least direct gap of 1.61 eV.", "Some polarisation reaches 1 per μm at 1.96 eV, and at 2.67 eV all of them do, a spread of 0.71 eV. The first polarisation lies nearly perpendicular to the bc plane and the last along b, 90° apart. In between, the strongest absorption falls back to 1.7 per μm, at 2.67 eV.", "Up to 9 eV, the mean ε₂, smoothed by 0.1 eV, has peaks of 6.3 at 3.5 eV, 6.5 at 4.1 eV and 7.2 at 6.3 eV.", "Light of 589 nm lies above the direct gap, so the index there is the real part of a complex one, which we haven't tested and which can change fast with the wavelength. The mean index rises by 0.1693 from 656 to 486 nm, for an Abbe number of 10.0, which doesn't count, since the crystal absorbs at or near those wavelengths.", "Sunlight (AM1.5G) offers 25.3 mA/cm² above the band gap of 1.61 eV, of which a film 500 nm thick on a mirror, with no reflection at its front, absorbs 13.4. With only the radiative loss of a perfect absorber with that gap, a film's efficiency would be 15.9%."]}, "run_times": {"this_property": ["HSE06 single point with band energies (9 atoms, 80 k-points, bands at 4 k-points): 33 s on 16 vCPUs (Intel Xeon).", "r²SCAN+rVV10 single point with independent-particle optics (9 atoms, 80 k-points, 124 bands, k·p interpolation between the k-points): 1.8 min on 4 vCPUs (Intel Xeon).", "r²SCAN+rVV10 single point with independent-particle optics (9 atoms, 80 k-points, 1 k-point for the optics, 27 empty bands): 51 s on 4 vCPUs (Intel Xeon).", "Together these used 19 vCPU-minutes."]}}